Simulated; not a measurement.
{"formula": "TlInBrCl", "space_group": "R3m", "property": "refractive index and optical absorption", "method": {"name": "r²SCAN+rVV10 by independent particles, moved to HSE06's gap, without excitons, local fields, phonons or spin–orbit coupling", "program": "dft", "known_error": "In our tests on 54 crystals with direct gaps over 1.2 eV, it missed the refractive index measured below the gap by 3% on average, while Abbe numbers were about a quarter too high, and absorption near the edge was often only half the measured."}, "notes": ["If p, d or f levels of Tl form a band edge, spin–orbit coupling mixes them, which can shrink the spread between polarisations.", "The onsets share the error of HSE06's gap. In our tests on 150 semiconductors to which it gave 1 to 4 eV, HSE06 missed the measured gap by 0.3 eV on average, and was up to about 1 eV too narrow in ionic ones.", "In our tests on five halides of Tl or Pb, HSE06's gap with the coupling was 0.4 to 1.0 eV narrower than the measured one.", "The remaining notes are on the crystal's structure and ground state.", "Without spin–orbit coupling, the gap in r²SCAN+rVV10 of a halide of Tl or Pb is typically about 10% too narrow.", "With spin–orbit coupling a gap in r²SCAN+rVV10 is usually too narrow, so it needn't be nearer the real one than the gap without."], "caution": "Some of these results are doubtful; see the notes after them.", "structure": {"cell": {"a": 4.361, "c": 24.214}, "sites": [["Tl", "3a", 0, 0, 0], ["In", "3a", 0, 0, 0.1603], ["Br", "3a", 0, 0, 0.5791], ["Cl", "3a", 0, 0, 0.7477]], "relaxed_in": "r²SCAN+rVV10", "starting_structure": "a calculated one from the Alexandria database"}, "values": {"refractive_index_at_long_wavelengths": 2.29, "electronic_permittivity": 5.25, "refractive_index_at_589_nm": 2.5, "refractive_index_at_589_nm_by_polarisation": {"across c": 2.44, "along c": 2.63}, "birefringence_at_long_wavelengths": 0.133, "birefringence_at_589_nm": 0.197, "abbe_number": null, "onset_of_direct_absorption_at_1_per_μm_eV": 2.44, "onset_above_band_gap_eV": 0.25, "onset_of_direct_absorption_at_10_per_μm_eV": 2.92, "direct_absorption_at_589_nm_per_μm": 0, "efficiency_of_an_ideal_solar_cell_0.5_μm_thick_by_direct_absorption_percent": 11.9}, "ground_state": {"method": "r²SCAN+rVV10", "program": "dft", "energy_above_hull_meV_per_atom": 83, "magnetic_order": "none"}, "notes_on_the_results": {"notes": ["Every transition is moved up by 0.36 eV, which makes the least direct gap 2.33 eV, as in HSE06. The band gap in HSE06 is 2.19 eV, and without phonons nothing is absorbed between the two.", "The transition across r²SCAN+rVV10's least direct gap, at Γ, is allowed: its Kane energy 2|p|²/m is 2.83 eV, as a mean over polarisations (0.00 across c and 8.5 along c).", "Some polarisation reaches 1 per μm at 2.34 eV, and at 2.70 eV all of them do, a spread of 0.36 eV. By axis, it is first reached at 2.70 eV across c and 2.34 eV along c.", "Up to 9 eV, the mean ε₂, smoothed by 0.1 eV, has peaks of 5.0 at 3.5 eV and 11 at 5.5 eV.", "The mean index rises by 0.2414 from 656 to 486 nm, for an Abbe number of 6.2, which doesn't count, since the crystal absorbs at or near those wavelengths.", "Sunlight (AM1.5G) offers 10.8 mA/cm² above the band gap of 2.19 eV, of which a film 500 nm thick on a mirror, with no reflection at its front, absorbs 6.9 by direct transitions. With only the radiative loss of a perfect absorber with that gap, a film's efficiency would be 11.9%.", "Spin–orbit coupling, which is left out, narrows the least direct gap by 0.11 eV, and may move the onsets by as much."]}, "run_times": {"this_property": ["HSE06 single point with band energies (4 atoms, 81 k-points, bands at 3 k-points): 16 s on 16 vCPUs (Intel Xeon).", "r²SCAN+rVV10 single point with independent-particle optics (4 atoms, 196 k-points, 44 bands, k·p interpolation between the k-points): 33 s on 4 vCPUs (Intel Xeon).", "r²SCAN+rVV10 single point with independent-particle optics (4 atoms, 196 k-points, 1 k-point for the optics, 9 empty bands): 23 s on 4 vCPUs (Intel Xeon).", "Together these used 8.0 vCPU-minutes."]}}